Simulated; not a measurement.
{"film": "amorphous Ta₂O₅", "guest": "Sb", "charge": "+3", "method": "Plane-wave PAW DFT in our DFT code, at Γ, in fixed periodic cells with one added atom of the guest. Many starts were proposed by a learned potential, and r²SCAN found every structure here, with a cutoff of 330 eV, coarse grids and a held total spin. Energies are single points at those structures, with a free spin and the program's search for lower electronic states, in r²SCAN, r²SCAN+rVV10 and PBEsol at 570 eV, and in HSE06 and DD-PBE0 at 510 eV. (The cutoffs are smooth, and the program's warnings quote their upper ends, 10% higher.) Another method may prefer another site, spin or path than r²SCAN's. DD-PBE0 is PBE0 with 1/ε∞ of exact exchange, here 0.23. A full shell with a wide gap was tested for a magnetic state only in r²SCAN. There is no spin–orbit coupling, and no thermal or zero-point term. A cell's highest filled and lowest empty Kohn–Sham levels are given where they lie at the guest, shifted for its images, which can put them outside the gap.", "cells": "The film is modelled by 6 periodic cells, with no surface, which were chosen from 8 for a low energy and a wide gap. First the learned potential PET-MAD-S 1.6 quenched them from the melt at a median rate of about 70 K/ps, with springs to keep hot anions from pairing. r²SCAN, in an earlier build of our DFT code, then aged each by keeping whichever of over 100 local disturbances lowered it, and r²SCAN+rVV10 relaxed it to zero stress. This record uses 3 of them.", "check_against_measurements": "This film and charge haven't been checked. In the method's main check, which it missed, singly charged ions' barriers in SiO₂ and As₂Se₃ were about a quarter too low. Six looser comparisons were from 56% too low to 31% too high, and four disputed or doubtful measurements were missed by factors of 2 to 9.", "known_errors": "Cells' barriers scatter by a median 21% of their mean. A missed chain leaves a barrier too high, and a missed site too low. Searched twice as hard from another seed, 11 barriers under 2.8 eV moved by a mean of 7% (37% at worst). Higher ones are usually too high: 11 moved by a mean of 12% (39% at worst), mostly downwards. The RPA, at r²SCAN's structures, differed from 113 full shells' barriers by a mean of 4%, and VASP's r²SCAN from 14 barriers by 1%. In cells four times as large, 9 barriers at charge +1 moved by a mean of 1.4%, and 3 other saddles weren't found again. Real films have rarer and deeper traps, and other defects, than a few small cells do.", "film_alone": {"atoms_in_a_cell": {"O": 75, "Ta": 30}, "density_g_per_cm3": 7.82, "r²SCAN_permittivity_at_Γ_as_a_median_of_three_cells": {"static": 22.33, "optical": 4.35}, "gap_at_Γ_eV": {"r²SCAN": 3.74, "r²SCAN+rVV10": 3.73, "PBEsol": 3.27, "HSE06": 4.81, "DD-PBE0": 5.39}}, "definitions": "A cell's barrier is the highest top on the lowest chain of hops found that takes the guest from its lowest site to a site at least 10 Å away, and counts from the lowest site. The search, in r²SCAN, pulled the guest from the low sites in many directions, ran elastic bands between some of them, converged the saddles that mattered, and relaxed to both sides of each. The other methods were run only at the first site and r²SCAN's one or two highest tops, so they can miss their own highest. It's that atom's own barrier, with no field and no other defect. The charge is the whole cell's, and the barrier has no correction for its images. The film's strain energy is that of its atoms as they stand, with the guest taken away, over the untouched film. Its lasting change compares the last site with the first, each emptied and relaxed. Two of the film's atoms count as bonded up to 0.33 Å over their covalent radii's sum, unless both are Si, Ge, B or P and they share two or more N, O or C neighbours. A bond is listed as broken or made only if their distance also changes by over 0.5 Å, and a metal's contacts with metals, Si or Ge aren't listed.", "this_charge's_mean_energy_over_the_stablest_at_mid-gap_eV": {"r²SCAN": 0.0, "HSE06": 0.0}, "mean_barrier_eV": {"r²SCAN": 3.12, "r²SCAN+rVV10": 3.12, "PBEsol": 2.83, "HSE06": 3.11, "DD-PBE0": 3.11}, "methods_spread_percent_of_r²SCAN's": 9, "methods_agree_on_the_cells'_order": false, "rates": {"about": "log₁₀ of the rate a second of such a move, from each method's mean barrier, with an assumed prefactor of 10¹³ a second, no field, and the film and the charge unchanged. An error of 0.2 eV is 1.5 powers of ten at 400 °C.", "100 °C": {"r²SCAN": -29.1, "r²SCAN+rVV10": -29.1, "PBEsol": -25.2, "HSE06": -29.0, "DD-PBE0": -29.0, "r²SCAN's_slowest_and_fastest_cells": [-36.0, -25.3]}, "400 °C": {"r²SCAN": -10.4, "r²SCAN+rVV10": -10.4, "PBEsol": -8.2, "HSE06": -10.3, "DD-PBE0": -10.3, "r²SCAN's_slowest_and_fastest_cells": [-14.2, -8.2]}}, "by_cell": {"cell 1": {"search": "8 paths that a learned potential proposed, 381 pulls and 25 bands met 139 sites and 34 converged saddles, in 14,662 force calls, of which the last 5,147 gained little or nothing.", "barrier_eV": {"r²SCAN": 2.89, "r²SCAN+rVV10": 2.91, "PBEsol": 2.47, "HSE06": 2.81, "DD-PBE0": 2.83}, "r²SCAN": {"lowest_site": {"film's_bonds_changed": {"broken": {"Ta–O": 2}, "made": {"Ta–O": 2}}, "neighbours_Å": "O 1.95, O 1.98, O 2.02", "guest's_Bader_charge_e": 2.05, "cell's_moment_μB": 0, "film's_strain_energy_eV": 5.03, "atoms_within_3.6_Å_of_the_guest_xyz": "O -0.85 1.72 -0.39; O 0.73 0.76 1.67; O -1.71 -0.44 0.97; O 1.73 1.82 -0.91; O -1.38 -0.14 -2.83; O 2.31 -1.84 1.32; Ta 0.04 3.01 -1.38; O 0.30 -3.22 0.74; O -2.12 -2.68 -0.48; O -0.52 -2.61 -2.26; Ta -2.29 -1.65 -2.10; Ta 2.44 -0.15 2.56; O 3.38 0.47 0.95; Ta -0.43 1.84 3.06"}, "highest_top": {"distance_from_the_lowest_site_Å": 3.5, "film's_bonds_changed_since_then": {"broken": {"Ta–O": 4}, "made": {"Ta–O": 3}}, "neighbours_Å": "O 1.98, O 2.06, O 2.19, O 2.30", "guest's_Bader_charge_e": 2.02, "cell's_moment_μB": 0, "highest_filled_level": {"over_the_film's_valence_edge_eV": 0.06, "share_on_the_guest": 0.26}, "film's_strain_energy_eV": 5.72, "atoms_within_3.6_Å_of_the_guest_xyz": "O -1.90 0.51 -0.26; O -0.39 0.84 1.84; O 0.36 -1.42 -1.62; O 0.22 1.30 -1.88; O 2.62 0.52 1.26; O 1.04 -2.61 0.93; Ta 0.47 -0.18 -3.02; O -0.90 3.01 0.03; Ta 1.40 1.24 2.58; Ta -2.34 1.79 1.25; O -1.59 -0.43 -2.88; O 3.07 -1.56 -0.52; Ta 1.74 -2.94 -1.06"}, "hops": [{"top_eV": 0.87, "neighbours_at_the_top_Å": "O 1.96, O 2.02, O 2.06, O 2.58", "next_site_eV": 0.26, "neighbours_there_Å": "O 1.98, O 1.98, O 2.09", "guest_moves_Å": 1.1, "film's_largest_move_Å": 1.2, "lesser_sites_passed": 1}, {"top_eV": 0.62, "neighbours_at_the_top_Å": "O 1.97, O 2.00, O 2.52", "next_site_eV": 0.01, "neighbours_there_Å": "O 1.95, O 2.05, O 2.06, O 2.42", "guest_moves_Å": 1.4, "film's_largest_move_Å": 1.1, "lesser_sites_passed": 2}, {"top_eV": 2.89, "neighbours_at_the_top_Å": "O 1.98, O 2.06, O 2.19, O 2.30", "next_site_eV": 0.74, "neighbours_there_Å": "O 2.01, O 2.04, O 2.06", "guest_moves_Å": 4.6, "film's_largest_move_Å": 1.5, "lesser_sites_passed": 2}, {"top_eV": 1.97, "neighbours_at_the_top_Å": "O 1.93, O 2.03, O 2.52, O 2.54", "next_site_eV": 1.79, "neighbours_there_Å": "O 1.97, O 2.05, O 2.23, O 2.56, O 2.57", "guest_moves_Å": 3.4, "film's_largest_move_Å": 0.8, "lesser_sites_passed": 2}, {"top_eV": 2.28, "top_is": "the highest point of a pull or a band, as no saddle converged", "neighbours_at_the_top_Å": "O 2.00, O 2.04, O 2.17, O 2.60", "next_site_eV": 1.23, "neighbours_there_Å": "O 2.06, O 2.09, O 2.14, O 2.21, O 2.58", "guest_moves_Å": 3.5, "film's_largest_move_Å": 0.7, "lesser_sites_passed": 1}, {"top_eV": 1.6, "top_is": "a site with next to no barrier beside it", "neighbours_at_the_top_Å": "O 2.01, O 2.11, O 2.35, O 2.45", "next_site_eV": 1.6, "neighbours_there_Å": "O 2.01, O 2.11, O 2.35, O 2.45", "guest_moves_Å": 0.8, "film's_largest_move_Å": 0.8}], "film's_bonds_changed_at_the_end": {"broken": {"Ta–O": 2}, "made": {"Ta–O": 2}}, "lasting_change_in_the_film_eV": -0.68}}, "cell 2": {"search": "8 paths that a learned potential proposed, 234 pulls and 17 bands met 122 sites and 38 converged saddles, in 12,131 force calls, of which the last 5,038 gained little or nothing.", "barrier_eV": {"r²SCAN": 3.63, "r²SCAN+rVV10": 3.61, "PBEsol": 3.33, "HSE06": 3.65, "DD-PBE0": 3.64}, "r²SCAN": {"lowest_site": {"film's_bonds_changed": {"broken": {"Ta–O": 1}, "made": {"Ta–O": 2}}, "neighbours_Å": "O 2.09, O 2.18, O 2.18, O 2.19, O 2.32", "guest's_Bader_charge_e": 2.11, "cell's_moment_μB": 0, "highest_filled_level": {"over_the_film's_valence_edge_eV": -0.2, "share_on_the_guest": 0.28}, "film's_strain_energy_eV": 3.75, "atoms_within_3.6_Å_of_the_guest_xyz": "O -0.90 1.22 1.45; O -1.71 0.76 -1.12; O -1.66 -1.14 0.85; O 1.17 -0.14 1.85; O 0.45 2.11 -0.87; O 0.45 -2.75 0.36; O 2.86 0.79 -0.14; O 1.58 2.41 1.51; Ta 0.38 1.52 2.97; Ta -2.53 0.07 2.22; Ta -1.36 2.82 -1.44; O 1.46 -1.38 -2.81; Ta 2.30 2.61 -0.39; Ta -1.60 -3.09 0.45; O -0.90 -0.39 3.46"}, "highest_top": {"distance_from_the_lowest_site_Å": 10.5, "film's_bonds_changed_since_then": {"broken": {"Ta–O": 1}, "made": {"Ta–O": 1}}, "neighbours_Å": "O 1.89, O 2.01, O 2.53, O 2.58", "guest's_Bader_charge_e": 1.95, "cell's_moment_μB": 0, "highest_filled_level": {"over_the_film's_valence_edge_eV": -0.33, "share_on_the_guest": 0.18}, "lowest_empty_level": {"over_the_film's_valence_edge_eV": 2.74, "share_on_the_guest": 0.48}, "film's_strain_energy_eV": 5.59, "atoms_within_3.6_Å_of_the_guest_xyz": "O 1.75 -0.12 0.71; O -0.04 -1.93 0.55; O -1.58 1.90 -0.57; O 1.27 1.69 -1.47; O -0.10 -0.34 2.67; O -0.68 -1.89 -2.19; O -2.50 -0.12 1.66; O -2.74 -1.03 -0.84; Ta -3.01 0.85 0.03; Ta 1.19 -1.84 2.24; Ta 2.88 1.33 -0.28; Ta -1.24 -2.88 -0.71; O 2.04 2.55 1.05; O -1.14 2.25 2.57"}, "hops": [{"top_eV": 2.66, "top_is": "the highest point of a pull or a band, as no saddle converged", "neighbours_at_the_top_Å": "O 1.98, O 2.01, O 2.21, O 2.22", "next_site_eV": 0.46, "neighbours_there_Å": "O 2.01, O 2.04, O 2.04, O 2.39", "guest_moves_Å": 0.7, "film's_largest_move_Å": 1.3}, {"top_eV": 2.81, "neighbours_at_the_top_Å": "O 1.97, O 1.99, O 2.11, O 2.32", "next_site_eV": 1.14, "neighbours_there_Å": "O 2.05, O 2.06, O 2.11, O 2.39", "guest_moves_Å": 4.4, "film's_largest_move_Å": 1.7, "lesser_sites_passed": 1}, {"top_eV": 1.51, "neighbours_at_the_top_Å": "O 2.04, O 2.04, O 2.13, O 2.55", "next_site_eV": 1.02, "neighbours_there_Å": "O 2.00, O 2.07, O 2.12, O 2.52, O 2.65", "guest_moves_Å": 1.0, "film's_largest_move_Å": 1.0}, {"top_eV": 1.65, "top_is": "the highest point of a pull or a band, as no saddle converged", "neighbours_at_the_top_Å": "O 2.04, O 2.17, O 2.42, O 2.48", "next_site_eV": 0.64, "neighbours_there_Å": "O 2.06, O 2.08, O 2.17, O 2.26, O 2.64", "guest_moves_Å": 1.7, "film's_largest_move_Å": 0.7, "lesser_sites_passed": 1}, {"top_eV": 2.56, "neighbours_at_the_top_Å": "O 1.98, O 2.02, O 2.30, O 2.37", "next_site_eV": 2.34, "neighbours_there_Å": "O 2.02, O 2.03, O 2.11, O 2.31", "guest_moves_Å": 2.0, "film's_largest_move_Å": 0.6}, {"top_eV": 3.63, "neighbours_at_the_top_Å": "O 1.89, O 2.01, O 2.53, O 2.58", "next_site_eV": 1.97, "neighbours_there_Å": "O 2.02, O 2.04, O 2.08, O 2.35, O 2.64", "guest_moves_Å": 2.6, "film's_largest_move_Å": 0.5}], "film's_bonds_changed_at_the_end": {"broken": {"Ta–O": 2}, "made": {"Ta–O": 1}}, "lasting_change_in_the_film_eV": 0.0}}, "cell 3": {"search": "3 paths that a learned potential proposed, 156 pulls and 11 bands met 110 sites and 19 converged saddles, in 8,506 force calls, of which the last 5,078 gained little or nothing.", "barrier_eV": {"r²SCAN": 2.83, "r²SCAN+rVV10": 2.83, "PBEsol": 2.69, "HSE06": 2.86, "DD-PBE0": 2.87}, "r²SCAN": {"lowest_site": {"film's_bonds_changed": {"broken": {"Ta–O": 1}, "made": {"Ta–O": 2}}, "neighbours_Å": "O 2.05, O 2.07, O 2.12, O 2.32, O 2.58", "guest's_Bader_charge_e": 2.07, "cell's_moment_μB": 0, "highest_filled_level": {"over_the_film's_valence_edge_eV": 0.16, "share_on_the_guest": 0.27}, "film's_strain_energy_eV": 4.33, "atoms_within_3.6_Å_of_the_guest_xyz": "O -0.78 1.20 1.47; O -1.13 1.00 -1.42; O 1.31 1.47 -0.80; O -0.89 -1.62 -1.40; O -2.21 -1.07 0.79; O -0.24 -1.33 2.48; O 2.81 -0.54 0.29; O 1.92 1.20 1.93; O 1.11 -0.49 -2.77; Ta 0.56 1.57 -2.58; Ta -1.96 -0.10 2.48; Ta 0.54 1.95 2.91; Ta -2.72 -2.25 -0.65"}, "highest_top": {"distance_from_the_lowest_site_Å": 4.0, "film's_bonds_changed_since_then": {"broken": {"Ta–O": 1}}, "neighbours_Å": "O 1.91, O 2.00, O 2.41, O 2.43, O 2.62", "guest's_Bader_charge_e": 1.92, "cell's_moment_μB": 0, "highest_filled_level": {"over_the_film's_valence_edge_eV": -0.27, "share_on_the_guest": 0.22}, "lowest_empty_level": {"over_the_film's_valence_edge_eV": 1.91, "share_on_the_guest": 0.51}, "film's_strain_energy_eV": 5.45, "atoms_within_3.6_Å_of_the_guest_xyz": "O 0.10 -1.91 0.09; O -1.14 -0.31 -1.61; O 1.73 -0.20 1.68; O -0.16 2.09 -1.23; O -0.05 2.00 1.70; Ta -1.11 -2.30 -1.62; O -2.19 2.13 0.68; Ta 1.99 1.72 1.85; O -0.97 0.04 3.17; Ta -0.49 3.29 0.17; Ta -1.06 1.39 -2.94; Ta 2.01 -2.17 1.78; O 0.60 0.55 -3.39; Ta -1.91 1.51 2.50"}, "hops": [{"top_eV": 2.62, "neighbours_at_the_top_Å": "O 2.00, O 2.08, O 2.18, O 2.21", "next_site_eV": 0.14, "neighbours_there_Å": "O 1.95, O 1.95, O 1.99, Ta 3.11", "guest_moves_Å": 2.4, "film's_largest_move_Å": 0.4, "lesser_sites_passed": 2}, {"top_eV": 2.83, "neighbours_at_the_top_Å": "O 1.91, O 2.00, O 2.41, O 2.43, O 2.62", "next_site_eV": 0.99, "neighbours_there_Å": "O 2.06, O 2.10, O 2.15, O 2.18, O 2.56", "guest_moves_Å": 4.1, "film's_largest_move_Å": 1.1, "lesser_sites_passed": 2}, {"top_eV": 1.57, "neighbours_at_the_top_Å": "O 2.08, O 2.11, O 2.13, O 2.29, O 2.40", "next_site_eV": 1.0, "neighbours_there_Å": "O 2.02, O 2.14, O 2.18, O 2.24, O 2.43", "guest_moves_Å": 0.3, "film's_largest_move_Å": 1.0}, {"top_eV": 1.42, "neighbours_at_the_top_Å": "O 1.94, O 2.02, O 2.49", "next_site_eV": 0.96, "neighbours_there_Å": "O 1.99, O 2.04, O 2.11", "guest_moves_Å": 2.5, "film's_largest_move_Å": 0.4}, {"top_eV": 1.13, "neighbours_at_the_top_Å": "O 2.00, O 2.11, O 2.19, O 2.40", "next_site_eV": 0.23, "neighbours_there_Å": "O 1.98, O 2.04, O 2.15, O 2.42", "guest_moves_Å": 1.2, "film's_largest_move_Å": 0.6}, {"top_eV": 1.72, "neighbours_at_the_top_Å": "O 2.02, O 2.07, O 2.30, O 2.63", "next_site_eV": 0.89, "neighbours_there_Å": "O 2.04, O 2.11, O 2.21, O 2.24, O 2.38, O 2.49", "guest_moves_Å": 2.9, "film's_largest_move_Å": 0.6, "lesser_sites_passed": 1}], "film's_bonds_changed_at_the_end": {"broken": {"Ta–O": 2}, "made": {"Ta–O": 1}}, "lasting_change_in_the_film_eV": -0.32}}}, "run_times": ["further relaxations at one charge, in r²SCAN at the searches' cutoff, in our DFT code, 3 runs (106 atoms): 54 to 71 s each on one H100.", "a stretch of the search for hops, in r²SCAN at the searches' cutoff, in our DFT code, 6 runs (106 atoms): 318 to 1,093 s each on one H100.", "searches for saddles and their ends with a learned potential, and not DFT, 6 runs (106 atoms): 392 to 549 s each on one shared H100.", "saddles from proposed paths, in r²SCAN at the searches' cutoff, in our DFT code, 3 runs (106 atoms): 63 to 193 s each on one H100.", "bands that could complete a lower chain, in r²SCAN at the searches' cutoff, in our DFT code, 3 runs (106 atoms): 32 to 51 s each on one H100.", "single points in r²SCAN, with the search for lower states, in our DFT code, 11 runs (105 to 106 atoms): 123 to 1,173 s each on 8 vCPUs (AMD EPYC 9755).", "single points in r²SCAN, then r²SCAN+rVV10, then PBEsol, with the search for lower states, in our DFT code, 6 runs (106 atoms): 218 to 316 s each on 8 vCPUs (AMD EPYC 9755).", "single points in HSE06, then DD-PBE0, with the search for lower states, in our DFT code, 6 runs (106 atoms): 17 to 33 s each on one H100.", "relaxations of the film with the guest taken out, in r²SCAN at the searches' cutoff, in our DFT code, 3 runs (105 atoms): 228 to 700 s each on 4 vCPUs (AMD EPYC 9755)."]}